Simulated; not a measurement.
{"formula": "Y4CuZn", "space_group": "P4/mmm", "property": "relaxed structure and formation energy", "method": {"name": "r²SCAN", "program": "dft", "known_error": "On alloys and other crystals with few anions or none in our tests, it missed measured formation enthalpies by 0.05 eV per atom and volumes by 1.5% on average. Its competing phases and elements may have used any of our builds. Put on one zero, their energies agreed within 0.13 meV per atom in nine of ten, but about one magnetic run in fifty ended in another state."}, "notes": ["A learned potential took the relaxation's first steps, and DFT finished it. No distortion of lower symmetry was looked for, except any that an order of spins or orbitals brings, so the crystal may be unstable against one.", "In our tests the cohesive energies of 22 transition metals missed by 0.4 eV per atom on average, and a compound carries its elements' errors in proportion.", "The states at the Fermi level are averaged over about 0.1 eV.", "A label such as Y1 counts that element's sites, in the structure's order.", "The formation energy is relative to hcp Y (ferromagnetic in r²SCAN, unlike the real metal; the moments lower that metal by about 40 meV per Y atom), fcc Cu and hcp Zn.", "Our list of phases has no other structure of this formula, so none was compared."], "values": {"formation_energy_eV_per_atom": -0.177, "energy_above_hull_meV_per_atom": 40, "cohesive_energy_eV_per_atom": 3.82, "band_gap_eV": 0.0, "states_at_fermi_level_per_eV_per_atom": 0.84, "unenhanced_sommerfeld_coefficient_mJ_per_K2_per_mol_of_atoms": 1.98, "density_g_per_cm3": 5.2, "volume_Å3_per_atom": 25.77, "magnetic_order": "antiferromagnetic", "kind_of_order_is_decided_in_this_method": true, "net_moment_μB_per_formula_unit": 0.0, "dimensions_of_bonding": 3, "is_polar": false, "nearest_neighbours_Å": {"Y–Cu": 3.01, "Y–Zn": 3.07}, "neighbours": {"Y1": "4 Zn at 3.07 Å and 9 Y (5 at 3.54 and 4 at 3.70 Å)", "Y2": "4 Cu at 3.01 Å and 9 Y (1 at 3.34, 4 at 3.54 and 4 at 3.70 Å)", "Cu": "8 Y at 3.01 Å [cube]", "Zn": "8 Y at 3.07 Å [cube]"}, "shortest_distances_of_other_pairs_Å": {"Cu–Cu": 3.54, "Zn–Zn": 3.54}, "lowest_mixture_of_other_formulas": [{"formula": "Y2Zn", "space_group": "Pnma", "share_of_atoms": 0.5, "formation_energy_eV_per_atom": -0.273, "structure_is_from": "OQMD"}, {"formula": "YCu", "space_group": "Pnma", "share_of_atoms": 0.333, "formation_energy_eV_per_atom": -0.242, "structure_is_from": "the Materials Project"}, {"formula": "Y", "share_of_atoms": 0.167}], "energy_above_that_mixture_meV_per_atom": 40}, "structure": {"cell": {"a": 3.543, "c": 12.316}, "sites": [["Y", "2g", 0, 0, 0.3561], ["Y", "2h", 0.5, 0.5, 0.1354], ["Cu", "1a", 0, 0, 0], ["Zn", "1d", 0.5, 0.5, 0.5]], "relaxed_in": "r²SCAN", "before_relaxation": {"source": "a calculated one from the Alexandria database", "space_group": "P4/mmm", "cell": {"a": 3.533, "c": 12.431}, "sites": [["Y", "2g", 0, 0, 0.3571], ["Y", "2h", 0.5, 0.5, 0.1377], ["Cu", "1a", 0, 0, 0], ["Zn", "1d", 0.5, 0.5, 0.5]]}}, "notes_on_the_results": {"notes": ["The hull is built from a list of measured and predicted phases of these elements, in the same method. Most of those were relaxed by a learned potential and then loosely by DFT, which in a few left the potential's cell as it was. Unlike the crystal, the competing phases and elements weren't searched for opposed orders of spins that no one atom holds, which could lower some of them.", "Each spin is spread over several atoms or lies between them. The spin density's absolute value adds up to 2.15 μB per formula unit, and the moments within atomic spheres, without their signs, to 0.55. The state that counts as parallel spins has a net moment of 1.97 μB per formula unit. DFT often gives a metal weak moments that the real one lacks, so this one's may not be real."]}, "run_times": {"relaxation_and_ground_state": ["The learned potential PET-MAD, first guess at the structure, which DFT may not use (6 atoms): 13 s on 4 vCPUs (Intel Xeon).", "r²SCAN single point, 23 runs: from 6 s (6 atoms, 196 k-points, light settings) to 87 s (12 atoms, 128 k-points, spin-polarised, light settings) on 4 vCPUs (AMD EPYC), summing to 11 min.", "r²SCAN single point, 3 runs (12 atoms, spin-polarised): from 17 s to 26 s (both of those: 128 k-points, light settings) on 16 vCPUs (AMD EPYC), summing to 63 s.", "r²SCAN relaxation, 5 runs (spin-polarised): from 13 s (6 atoms, 256 k-points, 4 steps) to 25 s (6 atoms, 256 k-points, 7 steps) on 16 vCPUs, summing to 92 s.", "r²SCAN single point, 19 runs (spin-polarised): from 7 s (6 atoms, 128 k-points, light settings) to 7.1 min (12 atoms, 300 k-points) on 4 vCPUs (Intel Xeon), summing to 24 min.", "r²SCAN single point (12 atoms, 768 k-points, spin-polarised): 2.1 min on 16 vCPUs (Intel Xeon).", "r²SCAN single point, 3 runs (12 atoms, 64 k-points, spin-polarised, light settings): 52 to 63 s each on 4 vCPUs (Intel Xeon), summing to 2.9 min.", "r²SCAN relaxation, 2 runs (12 atoms, 128 k-points, spin-polarised): 1.9 min (3 steps) and 3.4 min (5 steps) on 4 vCPUs (Intel Xeon).", "r²SCAN relaxation (12 atoms, 300 k-points, spin-polarised, 2 steps): 31 s on 16 vCPUs (Intel Xeon).", "r²SCAN single point with band energies (12 atoms, 300 k-points, bands at 211 k-points, spin-polarised): 4.0 min on 4 vCPUs (Intel Xeon).", "Together these used 4.6 vCPU-hours."]}}